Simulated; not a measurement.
{"formula": "RbLaIn2Cl6", "space_group": "R3", "property": "electric field gradients and quadrupole couplings", "method": {"name": "r²SCAN+rVV10", "program": "dft", "known_error": "In our tests on 74 crystals, 83 quadrupole couplings of various elements lay typically 10% from the measured ones, and within 25% four times in five, though small ones can be far off."}, "notes": ["The gradients are for atoms at rest. Vzz is the tensor's principal value of largest size. A coupling is the size of eQVzz/h, for the isotope's tabulated quadrupole moment Q (Stone, IAEA, INDC(NDS)-0833, 2021). A site's number counts its element's sites in the structure's order.", "Spin–orbit coupling is left out, which can move the gradients at and beside In. In our tests it moved some heavy elements' by next to nothing, and Bi's in Bi₂Se₃ by over half.", "The remaining notes are on the crystal's structure and ground state.", "The gap of a halide in r²SCAN+rVV10 is typically 25 to 35% too narrow, by our tests."], "caution": "Some of these results are doubtful; see the notes after them.", "structure": {"cell": {"a": 8.09, "c": 17.331}, "sites": [["Rb", "3a", 0, 0, 0], ["La", "3a", 0, 0, 0.47], ["In", "3a", 0, 0, 0.2368], ["In", "3a", 0, 0, 0.754], ["Cl", "9b", 0.0109, 0.7521, 0.3586], ["Cl", "9b", -0.0079, 0.3987, 0.2044]], "relaxed_in": "r²SCAN+rVV10", "starting_structure": "a calculated one from the Alexandria database"}, "values": {"sites": {"Rb": {"Vzz_1e21_V_per_m2": 3.8, "asymmetry": 0.0, "isotope": "87Rb", "quadrupole_coupling_size_MHz": 12.3, "highest_NQR_line_MHz": 6.13}, "La": {"Vzz_1e21_V_per_m2": 4.12, "asymmetry": 0.0, "isotope": "139La", "quadrupole_coupling_size_MHz": 20.5, "highest_NQR_line_MHz": 4.39}, "In1": {"Vzz_1e21_V_per_m2": -5.1, "asymmetry": 0.0, "isotope": "115In", "quadrupole_coupling_size_MHz": 95.2, "highest_NQR_line_MHz": 15.9}, "In2": {"Vzz_1e21_V_per_m2": 0.5, "asymmetry": 0.0, "isotope": "115In", "quadrupole_coupling_size_MHz": 9.38, "highest_NQR_line_MHz": 1.56}, "Cl1": {"Vzz_1e21_V_per_m2": -3.32, "asymmetry": 0.89, "Vzz_axis": "at right angles to c", "isotope": "35Cl", "quadrupole_coupling_size_MHz": 6.56, "highest_NQR_line_MHz": 3.69}, "Cl2": {"Vzz_1e21_V_per_m2": 1.89, "asymmetry": 0.7, "Vzz_axis": "at right angles to c", "isotope": "35Cl", "quadrupole_coupling_size_MHz": 3.74, "highest_NQR_line_MHz": 2.02}}}, "ground_state": {"method": "r²SCAN+rVV10", "program": "dft", "energy_above_hull_meV_per_atom": 94, "magnetic_order": "none"}, "notes_on_the_results": {"notes": ["By Löwdin's projections, Cl1's p orbital along the axis of Vzz holds 1.88 electrons, and the two across it 1.80 each on average; Cl2's p orbital along the axis of Vzz holds 1.80 electrons, and the two across it 1.85 each on average. These counts move charge from anions to cations, so they compare only between sites with like neighbours, and to about 0.03 electron. In our tests an imbalance of under 0.2 electron followed the gradient poorly.", "Where the asymmetry is near 1, Vzz's sign and axis say little.", "The remaining notes are on the crystal's structure and ground state.", "The crystal's relaxation moved far from the starting structure."]}, "run_times": {"this_property": ["r²SCAN+rVV10 single point with electric field gradients (10 atoms, 5×5×5 k-mesh): 33 s on 4 vCPUs (Intel Xeon).", "r²SCAN+rVV10 single point (10 atoms, 5×5×5 k-mesh): 43 s on 4 vCPUs (Intel Xeon).", "Together these used 5.1 vCPU-minutes."]}}